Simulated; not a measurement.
{"formula": "ZnSiTeO6", "space_group": "P-31c", "property": "elastic stiffness", "method": {"name": "r²SCAN, from the stresses under strains of about 1% with the atoms relaxed, at 0 K", "program": "dft", "known_error": "In our tests of r²SCAN on semiconductors and insulators without moments, the bulk modulus was typically 6% from the measured one (167 crystals), and the shear modulus 4%, mostly too high (57)."}, "notes": ["The constants are the independent ones, in Voigt's notation, with x along a and y in the plane of a and b.", "The first three moduli are a polycrystal's, as Hill's means of Reuss's and Voigt's bounds, and they give the sound speeds and the Debye temperature. The hydrostatic bulk modulus is a single crystal's, in the limit of zero pressure. The minimum conductivity is Cahill's estimate of what vibrations alone would carry in the same solid fully disordered, at high temperature, and isn't the crystal's.", "An elastically stable crystal can still have unstable vibrations.", "The values leave out spin–orbit coupling.", "The remaining notes are on the crystal's structure and ground state.", "The gap in r²SCAN is typically 20 to 30% too narrow, by our tests."], "values": {"bulk_modulus_GPa": 165, "shear_modulus_GPa": 77.1, "young_modulus_GPa": 200, "poisson_ratio": 0.3, "elastically_stable": true, "elastic_constants_GPa": {"C11": 380, "C12": 163, "C13": 73.3, "C33": 207, "C44": 48.0, "C15": -11.2}, "density_g_per_cm3": 5.72, "hydrostatic_bulk_modulus_GPa": 153, "bulk_modulus_bounds_GPa": [153, 176], "shear_modulus_bounds_GPa": [69.4, 84.7], "universal_anisotropy_index": 1.3, "bulk_over_shear_modulus": 2.14, "young_moduli_along_x_y_z_GPa": [296, 296, 188], "linear_compressibilities_along_x_y_z_per_TPa": [1.32, 1.32, 3.89], "longitudinal_sound_speed_km_per_s": 6.84, "transverse_sound_speed_km_per_s": 3.67, "mean_sound_speed_km_per_s": 4.1, "debye_temperature_K": 562, "minimum_lattice_thermal_conductivity_W_per_m_K": 1.7}, "structure": {"cell": {"a": 4.864, "c": 8.991}, "sites": [["Zn", "2b", 0, 0, 0], ["Si", "2c", "1/3", "2/3", 0.25], ["Te", "2d", "2/3", "1/3", 0.25], ["O", "12i", 0.0201, 0.3719, 0.1376]], "relaxed_in": "r²SCAN", "starting_structure": "a calculated one from the Alexandria database"}, "ground_state": {"method": "r²SCAN", "program": "dft", "energy_above_hull_meV_per_atom": 62, "magnetic_order": "none"}, "run_times": {"this_property": ["r²SCAN relaxation in a fixed cell for the elastic constants, 5 runs (18 atoms, 144 k-points): from 6 s (2 steps) to 22 s (5 steps) on 16 vCPUs, summing to 79 s."]}}